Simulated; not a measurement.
{"formula": "SrCa(SO4)2", "space_group": "P-3m1", "property": "electric field gradients and quadrupole couplings", "method": {"name": "r²SCAN", "program": "dft", "known_error": "In our tests on 74 crystals, 83 quadrupole couplings of various elements lay typically 10% from the measured ones, and within 25% four times in five, though small ones can be far off."}, "notes": ["The gradients are for atoms at rest. Vzz is the tensor's principal value of largest size. A coupling is the size of eQVzz/h, for the isotope's tabulated quadrupole moment Q (Stone, IAEA, INDC(NDS)-0833, 2021). A site's number counts its element's sites in the structure's order.", "The remaining notes are on the crystal's structure and ground state.", "The gap in r²SCAN is typically 20 to 30% too narrow, by our tests."], "structure": {"cell": {"a": 5.276, "c": 7.378}, "sites": [["Sr", "1a", 0, 0, 0], ["Ca", "1b", 0, 0, 0.5], ["S", "2d", "1/3", "2/3", 0.2139], ["O", "2d", "1/3", "2/3", 0.0147], ["O", "6i", 0.1807, 0.8193, 0.2812]], "relaxed_in": "r²SCAN", "starting_structure": "a calculated one from the Alexandria database"}, "values": {"sites": {"Sr": {"Vzz_1e21_V_per_m2": -6.95, "asymmetry": 0.0, "isotope": "87Sr", "quadrupole_coupling_size_MHz": 51.3, "highest_NQR_line_MHz": 8.55}, "Ca": {"Vzz_1e21_V_per_m2": -2.75, "asymmetry": 0.0, "isotope": "43Ca", "quadrupole_coupling_size_MHz": 2.71, "highest_NQR_line_MHz": 0.582}, "S": {"Vzz_1e21_V_per_m2": -1.44, "asymmetry": 0.0, "isotope": "33S", "quadrupole_coupling_size_MHz": 2.41, "highest_NQR_line_MHz": 1.2}, "O1": {"Vzz_1e21_V_per_m2": 12.9, "asymmetry": 0.0, "Vzz_axis": "along c (towards a neighbouring S)", "isotope": "17O", "quadrupole_coupling_size_MHz": 7.99, "highest_NQR_line_MHz": 2.4}, "O2": {"Vzz_1e21_V_per_m2": 13.5, "asymmetry": 0.14, "Vzz_axis": "towards a neighbouring S", "isotope": "17O", "quadrupole_coupling_size_MHz": 8.33, "highest_NQR_line_MHz": 2.49}}}, "ground_state": {"method": "r²SCAN", "program": "dft", "energy_above_hull_meV_per_atom": 48, "magnetic_order": "none"}, "notes_on_the_results": {"notes": ["By Löwdin's projections, O1's p orbital along the axis of Vzz holds 1.44 electrons, and the two across it 1.77 each on average; O2's p orbital along the axis of Vzz holds 1.45 electrons, and the two across it 1.79 each on average. These counts move charge from anions to cations, so they compare only between sites with like neighbours, and to about 0.03 electron. In our tests such counts followed large changes of a gradient, but not always those of about 10%."]}, "run_times": {"this_property": ["r²SCAN single point with electric field gradients (12 atoms, 240 k-points): 11 s on 4 vCPUs (AMD EPYC).", "r²SCAN single point (12 atoms, 240 k-points): 12 s on 4 vCPUs (AMD EPYC).", "Together these used 92 vCPU-seconds."]}}